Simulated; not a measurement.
{"material": "amorphous Y₀.₈Zr₀.₂O₁.₁₆N₀.₂₉ on 4H-SiC", "family": "amorphous insulators on GaN and silicon carbide", "design": {"channel": "4H-SiC", "host": "Y", "guest": "Zr", "share": 0.2, "nitrogen": 0.2}, "what": "one periodic stack of amorphous Y₀.₈Zr₀.₂O₁.₁₆N₀.₂₉ and 4H-SiC(0001), with two interfaces", "formula": "Y32Zr8C120H24N14O55Si120", "method": "Quenched from the melt with the learned potential PET-MAD, and partly relaxed in r²SCAN with the channel's inner planes held. The barriers use this stack's line-up, HSE06 edges for the channel, and dielectric-dependent PBE0 edges for the vibrating glass. The channel is two mirrored halves, whose backs are capped with hydrogen and face each other across a gap.", "check_against_measurements": {"summary": "Barriers for holes were compared with 18 photoemission values from three groups, mostly of simple oxides on GaN. A change of insulator within one group's values was 0.63 eV off, against 1.03 eV for predicting no change, but among the metal oxides alone it was hardly better than predicting no change. Barriers for electrons failed the same check (1.6 eV off, no better than no change), and oxynitrides, the interface's own dipole and the other properties are unchecked.", "properties": {"barrier for holes": {"bar": "missed, with an error in a change of 0.63 eV, where 0.5 was allowed and predicting no change gives 1.03", "least_change_taken_as_resolved": "0.65 eV"}}, "failed": {"barrier for electrons": "an error in a change of 1.63 eV, against a bar of 0.50 and 1.60 for predicting no change"}}, "known_limit": "Against 12 measured cases on GaN and SiC, ten of this method's conduction edges were within about 0.8 eV, as often high as low. MgO's was about 3 eV too low, and that of an oxide of Al and Ti 1.5 eV too high. So a change in the barrier for electrons between insulators was no better than predicting none.", "caveats": ["By our own rule, a cell is partly crystallised if its cations' strongest Bragg peak is over half a perfect crystal's. Glassy ones have 0.15 to 0.4 of it, and some lie between.", "The hybrid's gaps of these glasses can miss those of real films by about 2 eV either way. Silica's is 9.9 eV against a measured 8.9 (Afanas'ev and Stesmans, 2000), and MgO's barriers on GaN are 2.3 eV for holes and 0.1 for electrons, against a measured 1.2 and 2.8 (Supardan and colleagues, 2019)."], "quench_ps": 13.8, "partly_crystallised": false, "strongest_bragg_peak_of_the_cations": 0.251, "barriers_ev": {"electrons": -0.262, "holes": 1.117}, "r2scan_gap_at_one_k_point_ev": 0.973, "largest_force_left_ev_angstrom": 0.062, "structure_from_learned_potential": {"lattice_angstrom": [[9.228, 5.328, 0.0], [-9.228, 5.328, 0.0], [0.0, 0.0, 47.346]], "sites_fractional": [["Si", 0.9991, 0.5015, 0.5779], ["Si", 0.1571, 0.8329, 0.5815], ["Si", 0.0035, 0.008, 0.5787], ["Si", 0.1707, 0.3403, 0.5797], ["Si", 0.3319, 0.6691, 0.5781], ["Si", 0.3369, 0.1743, 0.5778], ["Si", 0.501, 0.5028, 0.5768], ["Si", 0.6691, 0.8359, 0.5802], ["Si", 0.5029, 0.0003, 0.5828], ["Si", 0.6662, 0.3339, 0.5776], ["Si", 0.8274, 0.6628, 0.5789], ["Si", 0.8354, 0.1733, 0.5818], ["C", 0.1651, 0.6704, 0.5661], ["C", 0.3321, 0.0003, 0.568], ["C", 0.1694, 0.1726, 0.5654], ["C", 0.3343, 0.5039, 0.565], ["C", 0.5016, 0.8354, 0.5668], ["C", 0.5025, 0.3371, 0.5642], ["C", 0.6666, 0.6702, 0.5652], ["C", 0.8338, 0.0047, 0.567], ["C", 0.6666, 0.1665, 0.5667], ["C", 0.8328, 0.5004, 0.565], ["C", 0.9953, 0.8349, 0.5662], ["C", 0.0015, 0.3358, 0.566], ["Si", 0.1664, 0.6678, 0.5259], ["Si", 0.3331, 0.9994, 0.5269], ["Si", 0.1669, 0.1676, 0.5256], ["Si", 0.3331, 0.5005, 0.5254], ["Si", 0.5006, 0.8342, 0.5264], ["Si", 0.5004, 0.3336, 0.5249], ["Si", 0.6669, 0.668, 0.5255], ["Si", 0.833, 0.0009, 0.5264], ["Si", 0.6665, 0.1659, 0.5264], ["Si", 0.8333, 0.5, 0.5253], ["Si", 0.9994, 0.8337, 0.5261], ["Si", 0.9999, 0.3332, 0.5261], ["C", 0.1667, 0.5, 0.5124], ["C", 0.3333, 0.8333, 0.5124], ["C", 0.1667, 1.0, 0.5124], ["C", 0.3333, 0.3333, 0.5124], ["C", 0.5, 0.6667, 0.5124], ["C", 0.5, 0.1667, 0.5124], ["C", 0.6667, 0.5, 0.5124], ["C", 0.8333, 0.8333, 0.5124], ["C", 0.6667, 1.0, 0.5124], ["C", 0.8333, 0.3333, 0.5124], ["C", 0.0, 0.6667, 0.5124], ["C", 0.0, 0.1667, 0.5124], ["Si", 0.1667, 0.5, 0.4724], ["Si", 0.3333, 0.8333, 0.4724], ["Si", 0.1667, 1.0, 0.4724], ["Si", 0.3333, 0.3333, 0.4724], ["Si", 0.5, 0.6667, 0.4724], ["Si", 0.5, 0.1667, 0.4724], ["Si", 0.6667, 0.5, 0.4724], ["Si", 0.8333, 0.8333, 0.4724], ["Si", 0.6667, 1.0, 0.4724], ["Si", 0.8333, 0.3333, 0.4724], ["Si", 0.0, 0.6667, 0.4724], ["Si", 0.0, 0.1667, 0.4724], ["C", 0.1667, 0.6667, 0.4591], ["C", 0.3333, 0.0, 0.4591], ["C", 0.1667, 0.1667, 0.4591], ["C", 0.3333, 0.5, 0.4591], ["C", 0.5, 0.8333, 0.4591], ["C", 0.5, 0.3333, 0.4591], ["C", 0.6667, 0.6667, 0.4591], ["C", 0.8333, 0.0, 0.4591], ["C", 0.6667, 0.1667, 0.4591], ["C", 0.8333, 0.5, 0.4591], ["C", 0.0, 0.8333, 0.4591], ["C", 0.0, 0.3333, 0.4591], ["Si", 0.1667, 0.6667, 0.4193], ["Si", 0.3333, 0.0, 0.4193], ["Si", 0.1667, 0.1667, 0.4193], ["Si", 0.3333, 0.5, 0.4193], ["Si", 0.5, 0.8333, 0.4193], ["Si", 0.5, 0.3333, 0.4193], ["Si", 0.6667, 0.6667, 0.4193], ["Si", 0.8333, 0.0, 0.4193], ["Si", 0.6667, 0.1667, 0.4193], ["Si", 0.8333, 0.5, 0.4193], ["Si", 0.0, 0.8333, 0.4193], ["Si", 0.0, 0.3333, 0.4193], ["C", 1.0, 0.5, 0.4061], ["C", 0.1667, 0.8333, 0.4061], ["C", 0.0, 0.0, 0.4061], ["C", 0.1667, 0.3333, 0.4061], ["C", 0.3333, 0.6667, 0.4061], ["C", 0.3333, 0.1667, 0.4061], ["C", 0.5, 0.5, 0.4061], ["C", 0.6667, 0.8333, 0.4061], ["C", 0.5, 1.0, 0.4061], ["C", 0.6667, 0.3333, 0.4061], ["C", 0.8333, 0.6667, 0.4061], ["C", 0.8333, 0.1667, 0.4061], ["Si", 1.0, 0.5, 0.3661], ["Si", 0.1667, 0.8333, 0.3661], ["Si", 0.0, 0.0, 0.3661], ["Si", 0.1667, 0.3333, 0.3661], ["Si", 0.3333, 0.6667, 0.3661], ["Si", 0.3333, 0.1667, 0.3661], ["Si", 0.5, 0.5, 0.3661], ["Si", 0.6667, 0.8333, 0.3661], ["Si", 0.5, 1.0, 0.3661], ["Si", 0.6667, 0.3333, 0.3661], ["Si", 0.8333, 0.6667, 0.3661], ["Si", 0.8333, 0.1667, 0.3661], ["C", 0.1667, 0.6667, 0.3528], ["C", 0.3333, 0.0, 0.3528], ["C", 0.1667, 0.1667, 0.3528], ["C", 0.3333, 0.5, 0.3528], ["C", 0.5, 0.8333, 0.3528], ["C", 0.5, 0.3333, 0.3528], ["C", 0.6667, 0.6667, 0.3528], ["C", 0.8333, 0.0, 0.3528], ["C", 0.6667, 0.1667, 0.3528], ["C", 0.8333, 0.5, 0.3528], ["C", 0.0, 0.8333, 0.3528], ["C", 0.0, 0.3333, 0.3528], ["H", 0.1667, 0.6667, 0.3302], ["H", 0.3333, 0.0, 0.3302], ["H", 0.1667, 0.1667, 0.3302], ["H", 0.3333, 0.5, 0.3302], ["H", 0.5, 0.8333, 0.3302], ["H", 0.5, 0.3333, 0.3302], ["H", 0.6667, 0.6667, 0.3302], ["H", 0.8333, 0.0, 0.3302], ["H", 0.6667, 0.1667, 0.3302], ["H", 0.8333, 0.5, 0.3302], ["H", 0.0, 0.8333, 0.3302], ["H", 0.0, 0.3333, 0.3302], ["Si", 0.0005, 0.5039, 0.9981], ["Si", 0.1709, 0.8359, 0.9988], ["Si", 0.9986, 0.0027, 0.9995], ["Si", 0.1651, 0.3328, 0.0081], ["Si", 0.3292, 0.6616, 0.0001], ["Si", 0.3328, 0.1726, 0.9998], ["Si", 0.5032, 0.5025, 0.9996], ["Si", 0.6667, 0.8388, 0.9988], ["Si", 0.4978, 0.0018, 0.9991], ["Si", 0.6659, 0.335, 0.0002], ["Si", 0.8339, 0.6688, 0.9984], ["Si", 0.8306, 0.1665, 0.9993], ["C", 0.166, 0.6666, 0.0131], ["C", 0.3339, 0.005, 0.013], ["C", 0.1654, 0.1666, 0.0143], ["C", 0.3346, 0.4989, 0.0139], ["C", 0.4968, 0.8329, 0.0124], ["C", 0.5007, 0.3364, 0.0135], ["C", 0.6672, 0.6704, 0.0125], ["C", 0.8325, 0.0025, 0.0133], ["C", 0.6659, 0.1675, 0.0129], ["C", 0.8337, 0.5016, 0.0127], ["C", 0.0013, 0.8357, 0.0125], ["C", 0.9983, 0.3351, 0.0127], ["Si", 0.1662, 0.6672, 0.0528], ["Si", 0.3336, 0.0008, 0.0528], ["Si", 0.1664, 0.1655, 0.0542], ["Si", 0.3344, 0.5005, 0.0542], ["Si", 0.4994, 0.8337, 0.0526], ["Si", 0.5007, 0.334, 0.0532], ["Si", 0.6674, 0.6676, 0.0526], ["Si", 0.8325, 0.9997, 0.0529], ["Si", 0.6661, 0.1663, 0.0529], ["Si", 0.8337, 0.501, 0.0527], ["Si", 0.9999, 0.8332, 0.0524], ["Si", 0.9988, 0.3337, 0.0537], ["C", 0.1667, 0.5, 0.0664], ["C", 0.3333, 0.8333, 0.0664], ["C", 0.1667, 1.0, 0.0664], ["C", 0.3333, 0.3333, 0.0664], ["C", 0.5, 0.6667, 0.0664], ["C", 0.5, 0.1667, 0.0664], ["C", 0.6667, 0.5, 0.0664], ["C", 0.8333, 0.8333, 0.0664], ["C", 0.6667, 1.0, 0.0664], ["C", 0.8333, 0.3333, 0.0664], ["C", 0.0, 0.6667, 0.0664], ["C", 0.0, 0.1667, 0.0664], ["Si", 0.1667, 0.5, 0.1064], ["Si", 0.3333, 0.8333, 0.1064], ["Si", 0.1667, 1.0, 0.1064], ["Si", 0.3333, 0.3333, 0.1064], ["Si", 0.5, 0.6667, 0.1064], ["Si", 0.5, 0.1667, 0.1064], ["Si", 0.6667, 0.5, 0.1064], ["Si", 0.8333, 0.8333, 0.1064], ["Si", 0.6667, 1.0, 0.1064], ["Si", 0.8333, 0.3333, 0.1064], ["Si", 0.0, 0.6667, 0.1064], ["Si", 0.0, 0.1667, 0.1064], ["C", 0.1667, 0.6667, 0.1197], ["C", 0.3333, 0.0, 0.1197], ["C", 0.1667, 0.1667, 0.1197], ["C", 0.3333, 0.5, 0.1197], ["C", 0.5, 0.8333, 0.1197], ["C", 0.5, 0.3333, 0.1197], ["C", 0.6667, 0.6667, 0.1197], ["C", 0.8333, 0.0, 0.1197], ["C", 0.6667, 0.1667, 0.1197], ["C", 0.8333, 0.5, 0.1197], ["C", 0.0, 0.8333, 0.1197], ["C", 0.0, 0.3333, 0.1197], ["Si", 0.1667, 0.6667, 0.1595], ["Si", 0.3333, 0.0, 0.1595], ["Si", 0.1667, 0.1667, 0.1595], ["Si", 0.3333, 0.5, 0.1595], ["Si", 0.5, 0.8333, 0.1595], ["Si", 0.5, 0.3333, 0.1595], ["Si", 0.6667, 0.6667, 0.1595], ["Si", 0.8333, 0.0, 0.1595], ["Si", 0.6667, 0.1667, 0.1595], ["Si", 0.8333, 0.5, 0.1595], ["Si", 0.0, 0.8333, 0.1595], ["Si", 0.0, 0.3333, 0.1595], ["C", 1.0, 0.5, 0.1727], ["C", 0.1667, 0.8333, 0.1727], ["C", 0.0, 0.0, 0.1727], ["C", 0.1667, 0.3333, 0.1727], ["C", 0.3333, 0.6667, 0.1727], ["C", 0.3333, 0.1667, 0.1727], ["C", 0.5, 0.5, 0.1727], ["C", 0.6667, 0.8333, 0.1727], ["C", 0.5, 1.0, 0.1727], ["C", 0.6667, 0.3333, 0.1727], ["C", 0.8333, 0.6667, 0.1727], ["C", 0.8333, 0.1667, 0.1727], ["Si", 1.0, 0.5, 0.2127], ["Si", 0.1667, 0.8333, 0.2127], ["Si", 0.0, 0.0, 0.2127], ["Si", 0.1667, 0.3333, 0.2127], ["Si", 0.3333, 0.6667, 0.2127], ["Si", 0.3333, 0.1667, 0.2127], ["Si", 0.5, 0.5, 0.2127], ["Si", 0.6667, 0.8333, 0.2127], ["Si", 0.5, 1.0, 0.2127], ["Si", 0.6667, 0.3333, 0.2127], ["Si", 0.8333, 0.6667, 0.2127], ["Si", 0.8333, 0.1667, 0.2127], ["C", 0.1667, 0.6667, 0.226], ["C", 0.3333, 0.0, 0.226], ["C", 0.1667, 0.1667, 0.226], ["C", 0.3333, 0.5, 0.226], ["C", 0.5, 0.8333, 0.226], ["C", 0.5, 0.3333, 0.226], ["C", 0.6667, 0.6667, 0.226], ["C", 0.8333, 0.0, 0.226], ["C", 0.6667, 0.1667, 0.226], ["C", 0.8333, 0.5, 0.226], ["C", 0.0, 0.8333, 0.226], ["C", 0.0, 0.3333, 0.226], ["H", 0.1667, 0.6667, 0.2486], ["H", 0.3333, 0.0, 0.2486], ["H", 0.1667, 0.1667, 0.2486], ["H", 0.3333, 0.5, 0.2486], ["H", 0.5, 0.8333, 0.2486], ["H", 0.5, 0.3333, 0.2486], ["H", 0.6667, 0.6667, 0.2486], ["H", 0.8333, 0.0, 0.2486], ["H", 0.6667, 0.1667, 0.2486], ["H", 0.8333, 0.5, 0.2486], ["H", 0.0, 0.8333, 0.2486], ["H", 0.0, 0.3333, 0.2486], ["O", 0.7452, 0.5895, 0.9062], ["Zr", 0.5143, 0.3573, 0.6406], ["O", 0.4976, 0.5082, 0.9651], ["O", 0.5873, 0.6207, 0.859], ["O", 0.0869, 0.0091, 0.8646], ["O", 0.1038, 0.1774, 0.7863], ["O", 0.3203, 0.6327, 0.9662], ["Y", 0.0667, 0.1998, 0.8754], ["Y", 0.5966, 0.2065, 0.8129], ["O", 0.665, 0.3389, 0.6127], ["Y", 0.9318, 0.4913, 0.765], ["Zr", 0.307, 0.0601, 0.7552], ["Y", 0.5786, 0.4215, 0.8785], ["O", 0.8495, 0.8785, 0.9175], ["O", 0.7204, 0.3607, 0.7277], ["N", 0.3632, 0.9496, 0.7293], ["O", 0.8371, 0.1026, 0.8921], ["O", 0.4871, 0.4924, 0.6668], ["O", 0.6551, 0.5889, 0.7223], ["O", 0.8085, 0.6453, 0.613], ["O", 0.4198, 0.9931, 0.9073], ["Y", 0.1142, 0.8318, 0.7075], ["O", 0.8769, 0.9872, 0.6651], ["Y", 0.7388, 0.1448, 0.738], ["O", 0.3289, 0.1956, 0.9661], ["O", 0.4213, 0.731, 0.8152], ["N", 0.6775, 0.375, 0.6684], ["Zr", 0.0147, 0.8465, 0.9444], ["Y", 0.3291, 0.0096, 0.6359], ["O", 0.2024, 0.7266, 0.8558], ["Y", 0.6845, 0.0087, 0.6474], ["N", 0.723, 0.4323, 0.7871], ["Zr", 0.8353, 0.3662, 0.6412], ["O", 0.8339, 0.1702, 0.9649], ["N", 0.2057, 0.3996, 0.8489], ["O", 0.915, 0.2764, 0.6714], ["N", 0.0072, 0.0189, 0.9639], ["Y", 0.38, 0.6223, 0.8611], ["Zr", 0.4243, 0.8343, 0.7006], ["Y", 0.9835, 0.517, 0.8401], ["Y", 0.6555, 0.1267, 0.8784], ["N", 0.1334, 0.8255, 0.618], ["N", 0.5096, 0.995, 0.6191], ["O", 0.0681, 0.8034, 0.9047], ["O", 0.1885, 0.3397, 0.7062], ["O", 0.091, 0.2475, 0.9206], ["O", 0.4637, 0.0252, 0.8478], ["Zr", 0.5886, 0.4339, 0.7551], ["Y", 0.5158, 0.1982, 0.7001], ["O", 0.2726, 0.8552, 0.674], ["O", 0.7326, 0.7967, 0.7981], ["Y", 0.8858, 0.7853, 0.8782], ["O", 0.6576, 0.331, 0.9655], ["O", 0.1096, 0.9837, 0.7374], ["O", 0.6055, 0.0465, 0.6946], ["Y", 0.7767, 0.8531, 0.7033], ["Zr", 0.8984, 0.0781, 0.9358], ["Y", 0.4097, 0.5131, 0.7066], ["Y", 0.3056, 0.4186, 0.9357], ["O", 0.4476, 0.7125, 0.7317], ["O", 0.6716, 0.83, 0.6159], ["O", 0.9721, 0.544, 0.6691], ["O", 0.6663, 0.2952, 0.9058], ["Y", 0.2899, 0.8216, 0.8141], ["N", 0.8413, 0.01, 0.7414], ["O", 0.1803, 0.3497, 0.614], ["Y", 0.2555, 0.9421, 0.875], ["O", 0.5034, 0.5008, 0.6115], ["N", 0.1815, 0.8352, 0.9631], ["O", 0.4921, 0.0032, 0.9645], ["N", 0.4088, 0.26, 0.7376], ["O", 0.3547, 0.1982, 0.6123], ["Y", 0.0345, 0.1961, 0.6434], ["O", 0.9926, 0.5017, 0.613], ["O", 0.9933, 0.4933, 0.9642], ["N", 0.8331, 0.6684, 0.962], ["Y", 0.4821, 0.6521, 0.6396], ["N", 0.8445, 0.1903, 0.6183], ["Y", 0.3006, 0.3298, 0.8121], ["O", 0.4995, 0.3397, 0.8338], ["Y", 0.523, 0.7202, 0.7767], ["O", 0.967, 0.3272, 0.7427], ["O", 0.0142, 0.0238, 0.6134], ["O", 0.7056, 0.1064, 0.784], ["Y", 0.0599, 0.4456, 0.7008], ["O", 0.5781, 0.7996, 0.6769], ["Y", 0.0836, 0.182, 0.7395], ["Y", 0.6492, 0.6865, 0.9353], ["O", 0.4064, 0.629, 0.9109], ["O", 0.2864, 0.6136, 0.681], ["Y", 0.1638, 0.6628, 0.6417], ["O", 0.671, 0.8532, 0.9644], ["N", 0.9025, 0.7562, 0.6859], ["O", 0.3608, 0.0431, 0.7951], ["O", 0.0786, 0.6162, 0.7998], ["Y", 0.9224, 0.8259, 0.6388], ["Y", 0.476, 0.1814, 0.9368], ["Y", 0.6757, 0.5805, 0.8174], ["O", 0.7771, 0.2901, 0.8454], ["Y", 0.8575, 0.0234, 0.7887], ["O", 0.8567, 0.6175, 0.8474], ["Y", 0.8247, 0.4761, 0.9364], ["Y", 0.3457, 0.8072, 0.9388], ["N", 0.4793, 0.5006, 0.7831], ["Zr", 0.8027, 0.5408, 0.6966], ["O", 0.4106, 0.3266, 0.9099], ["O", 0.3232, 0.6607, 0.6131], ["O", 0.3779, 0.1861, 0.6666], ["O", 0.0009, 0.6087, 0.7245]]}, "structure_after_r2scan": {"lattice_angstrom": [[9.228, 5.328, 0.0], [-9.228, 5.328, 0.0], [0.0, 0.0, 47.346]], "sites_fractional": [["Si", 0.9987, 0.4979, 0.5775], ["Si", 0.1575, 0.829, 0.5812], ["Si", 0.003, 0.0038, 0.5784], ["Si", 0.1703, 0.3373, 0.5795], ["Si", 0.3326, 0.6662, 0.5778], ["Si", 0.3363, 0.1706, 0.5778], ["Si", 0.5009, 0.4985, 0.5765], ["Si", 0.6681, 0.832, 0.5796], ["Si", 0.5044, 0.9986, 0.5822], ["Si", 0.6671, 0.3319, 0.5773], ["Si", 0.8273, 0.6604, 0.5785], ["Si", 0.8354, 0.1693, 0.5812], ["C", 0.1653, 0.667, 0.566], ["C", 0.3324, 0.9977, 0.5679], ["C", 0.1691, 0.1696, 0.5655], ["C", 0.3345, 0.501, 0.565], ["C", 0.5015, 0.8331, 0.5664], ["C", 0.502, 0.3333, 0.5642], ["C", 0.6659, 0.6667, 0.5649], ["C", 0.8336, 0.0011, 0.5667], ["C", 0.6673, 0.1649, 0.5663], ["C", 0.8332, 0.4985, 0.5648], ["C", 0.9959, 0.832, 0.5661], ["C", 0.0014, 0.3329, 0.5658], ["Si", 0.1664, 0.6671, 0.5258], ["Si", 0.3331, 0.999, 0.5268], ["Si", 0.167, 0.1673, 0.5257], ["Si", 0.3332, 0.5, 0.5254], ["Si", 0.5006, 0.8337, 0.5262], ["Si", 0.5004, 0.3331, 0.5249], ["Si", 0.6667, 0.6673, 0.5254], ["Si", 0.8329, 0.0003, 0.5263], ["Si", 0.6667, 0.1657, 0.5263], ["Si", 0.8333, 0.4997, 0.5253], ["Si", 0.9993, 0.8331, 0.526], ["Si", 0.9999, 0.3327, 0.526], ["C", 0.1667, 0.5, 0.5124], ["C", 0.3333, 0.8333, 0.5124], ["C", 0.1667, 1.0, 0.5124], ["C", 0.3333, 0.3333, 0.5124], ["C", 0.5, 0.6667, 0.5124], ["C", 0.5, 0.1667, 0.5124], ["C", 0.6667, 0.5, 0.5124], ["C", 0.8333, 0.8333, 0.5124], ["C", 0.6667, 1.0, 0.5124], ["C", 0.8333, 0.3333, 0.5124], ["C", 0.0, 0.6667, 0.5124], ["C", 0.0, 0.1667, 0.5124], ["Si", 0.1667, 0.5, 0.4724], ["Si", 0.3333, 0.8333, 0.4724], ["Si", 0.1667, 1.0, 0.4724], ["Si", 0.3333, 0.3333, 0.4724], ["Si", 0.5, 0.6667, 0.4724], ["Si", 0.5, 0.1667, 0.4724], ["Si", 0.6667, 0.5, 0.4724], ["Si", 0.8333, 0.8333, 0.4724], ["Si", 0.6667, 1.0, 0.4724], ["Si", 0.8333, 0.3333, 0.4724], ["Si", 0.0, 0.6667, 0.4724], ["Si", 0.0, 0.1667, 0.4724], ["C", 0.1667, 0.6667, 0.4591], ["C", 0.3333, 0.0, 0.4591], ["C", 0.1667, 0.1667, 0.4591], ["C", 0.3333, 0.5, 0.4591], ["C", 0.5, 0.8333, 0.4591], ["C", 0.5, 0.3333, 0.4591], ["C", 0.6667, 0.6667, 0.4591], ["C", 0.8333, 0.0, 0.4591], ["C", 0.6667, 0.1667, 0.4591], ["C", 0.8333, 0.5, 0.4591], ["C", 0.0, 0.8333, 0.4591], ["C", 0.0, 0.3333, 0.4591], ["Si", 0.1667, 0.6667, 0.4193], ["Si", 0.3333, 0.0, 0.4193], ["Si", 0.1667, 0.1667, 0.4193], ["Si", 0.3333, 0.5, 0.4193], ["Si", 0.5, 0.8333, 0.4193], ["Si", 0.5, 0.3333, 0.4193], ["Si", 0.6667, 0.6667, 0.4193], ["Si", 0.8333, 0.0, 0.4193], ["Si", 0.6667, 0.1667, 0.4193], ["Si", 0.8333, 0.5, 0.4193], ["Si", 0.0, 0.8333, 0.4193], ["Si", 0.0, 0.3333, 0.4193], ["C", 1.0, 0.5, 0.4061], ["C", 0.1667, 0.8333, 0.4061], ["C", 0.0, 0.0, 0.4061], ["C", 0.1667, 0.3333, 0.4061], ["C", 0.3333, 0.6667, 0.4061], ["C", 0.3333, 0.1667, 0.4061], ["C", 0.5, 0.5, 0.4061], ["C", 0.6667, 0.8333, 0.4061], ["C", 0.5, 1.0, 0.4061], ["C", 0.6667, 0.3333, 0.4061], ["C", 0.8333, 0.6667, 0.4061], ["C", 0.8333, 0.1667, 0.4061], ["Si", 1.0, 0.5, 0.3661], ["Si", 0.1667, 0.8333, 0.3661], ["Si", 0.0, 0.0, 0.3661], ["Si", 0.1667, 0.3333, 0.3661], ["Si", 0.3333, 0.6667, 0.3661], ["Si", 0.3333, 0.1667, 0.3661], ["Si", 0.5, 0.5, 0.3661], ["Si", 0.6667, 0.8333, 0.3661], ["Si", 0.5, 1.0, 0.3661], ["Si", 0.6667, 0.3333, 0.3661], ["Si", 0.8333, 0.6667, 0.3661], ["Si", 0.8333, 0.1667, 0.3661], ["C", 0.1667, 0.6667, 0.3528], ["C", 0.3333, 0.0, 0.3528], ["C", 0.1667, 0.1667, 0.3528], ["C", 0.3333, 0.5, 0.3528], ["C", 0.5, 0.8333, 0.3528], ["C", 0.5, 0.3333, 0.3528], ["C", 0.6667, 0.6667, 0.3528], ["C", 0.8333, 0.0, 0.3528], ["C", 0.6667, 0.1667, 0.3528], ["C", 0.8333, 0.5, 0.3528], ["C", 0.0, 0.8333, 0.3528], ["C", 0.0, 0.3333, 0.3528], ["H", 0.1667, 0.6667, 0.3302], ["H", 0.3333, 0.0, 0.3302], ["H", 0.1667, 0.1667, 0.3302], ["H", 0.3333, 0.5, 0.3302], ["H", 0.5, 0.8333, 0.3302], ["H", 0.5, 0.3333, 0.3302], ["H", 0.6667, 0.6667, 0.3302], ["H", 0.8333, 0.0, 0.3302], ["H", 0.6667, 0.1667, 0.3302], ["H", 0.8333, 0.5, 0.3302], ["H", 0.0, 0.8333, 0.3302], ["H", 0.0, 0.3333, 0.3302], ["Si", 0.002, 0.5034, 0.998], ["Si", 0.1682, 0.8353, 0.9999], ["Si", 0.9982, 0.0015, 0.9992], ["Si", 0.1645, 0.3324, 0.0082], ["Si", 0.3333, 0.664, 0.9996], ["Si", 0.335, 0.1696, 0.9998], ["Si", 0.5004, 0.4977, 0.9996], ["Si", 0.6677, 0.8372, 0.9982], ["Si", 0.4959, 0.9956, 0.9996], ["Si", 0.6651, 0.3314, 0.0003], ["Si", 0.8312, 0.664, 0.9984], ["Si", 0.8297, 0.1644, 0.999], ["C", 0.1675, 0.6662, 0.0129], ["C", 0.3337, 0.0028, 0.0134], ["C", 0.1665, 0.166, 0.0135], ["C", 0.3337, 0.4984, 0.0136], ["C", 0.4996, 0.8315, 0.0128], ["C", 0.5006, 0.3338, 0.0136], ["C", 0.6653, 0.6674, 0.012], ["C", 0.8327, 0.0013, 0.013], ["C", 0.6645, 0.1642, 0.0127], ["C", 0.8335, 0.4987, 0.0126], ["C", 0.9983, 0.8332, 0.0127], ["C", 0.9973, 0.3335, 0.0125], ["Si", 0.1665, 0.6669, 0.0527], ["Si", 0.3338, 0.0007, 0.053], ["Si", 0.1666, 0.1656, 0.054], ["Si", 0.3341, 0.5004, 0.0541], ["Si", 0.5, 0.8333, 0.0527], ["Si", 0.5007, 0.3334, 0.0532], ["Si", 0.6669, 0.667, 0.0524], ["Si", 0.8324, 0.9993, 0.0527], ["Si", 0.6658, 0.1654, 0.0527], ["Si", 0.8337, 0.5005, 0.0526], ["Si", 0.9989, 0.8327, 0.0526], ["Si", 0.9986, 0.3334, 0.0536], ["C", 0.1667, 0.5, 0.0664], ["C", 0.3333, 0.8333, 0.0664], ["C", 0.1667, 1.0, 0.0664], ["C", 0.3333, 0.3333, 0.0664], ["C", 0.5, 0.6667, 0.0664], ["C", 0.5, 0.1667, 0.0664], ["C", 0.6667, 0.5, 0.0664], ["C", 0.8333, 0.8333, 0.0664], ["C", 0.6667, 1.0, 0.0664], ["C", 0.8333, 0.3333, 0.0664], ["C", 0.0, 0.6667, 0.0664], ["C", 0.0, 0.1667, 0.0664], ["Si", 0.1667, 0.5, 0.1064], ["Si", 0.3333, 0.8333, 0.1064], ["Si", 0.1667, 1.0, 0.1064], ["Si", 0.3333, 0.3333, 0.1064], ["Si", 0.5, 0.6667, 0.1064], ["Si", 0.5, 0.1667, 0.1064], ["Si", 0.6667, 0.5, 0.1064], ["Si", 0.8333, 0.8333, 0.1064], ["Si", 0.6667, 1.0, 0.1064], ["Si", 0.8333, 0.3333, 0.1064], ["Si", 0.0, 0.6667, 0.1064], ["Si", 0.0, 0.1667, 0.1064], ["C", 0.1667, 0.6667, 0.1197], ["C", 0.3333, 0.0, 0.1197], ["C", 0.1667, 0.1667, 0.1197], ["C", 0.3333, 0.5, 0.1197], ["C", 0.5, 0.8333, 0.1197], ["C", 0.5, 0.3333, 0.1197], ["C", 0.6667, 0.6667, 0.1197], ["C", 0.8333, 0.0, 0.1197], ["C", 0.6667, 0.1667, 0.1197], ["C", 0.8333, 0.5, 0.1197], ["C", 0.0, 0.8333, 0.1197], ["C", 0.0, 0.3333, 0.1197], ["Si", 0.1667, 0.6667, 0.1595], ["Si", 0.3333, 0.0, 0.1595], ["Si", 0.1667, 0.1667, 0.1595], ["Si", 0.3333, 0.5, 0.1595], ["Si", 0.5, 0.8333, 0.1595], ["Si", 0.5, 0.3333, 0.1595], ["Si", 0.6667, 0.6667, 0.1595], ["Si", 0.8333, 0.0, 0.1595], ["Si", 0.6667, 0.1667, 0.1595], ["Si", 0.8333, 0.5, 0.1595], ["Si", 0.0, 0.8333, 0.1595], ["Si", 0.0, 0.3333, 0.1595], ["C", 1.0, 0.5, 0.1727], ["C", 0.1667, 0.8333, 0.1727], ["C", 0.0, 0.0, 0.1727], ["C", 0.1667, 0.3333, 0.1727], ["C", 0.3333, 0.6667, 0.1727], ["C", 0.3333, 0.1667, 0.1727], ["C", 0.5, 0.5, 0.1727], ["C", 0.6667, 0.8333, 0.1727], ["C", 0.5, 1.0, 0.1727], ["C", 0.6667, 0.3333, 0.1727], ["C", 0.8333, 0.6667, 0.1727], ["C", 0.8333, 0.1667, 0.1727], ["Si", 1.0, 0.5, 0.2127], ["Si", 0.1667, 0.8333, 0.2127], ["Si", 0.0, 0.0, 0.2127], ["Si", 0.1667, 0.3333, 0.2127], ["Si", 0.3333, 0.6667, 0.2127], ["Si", 0.3333, 0.1667, 0.2127], ["Si", 0.5, 0.5, 0.2127], ["Si", 0.6667, 0.8333, 0.2127], ["Si", 0.5, 1.0, 0.2127], ["Si", 0.6667, 0.3333, 0.2127], ["Si", 0.8333, 0.6667, 0.2127], ["Si", 0.8333, 0.1667, 0.2127], ["C", 0.1667, 0.6667, 0.226], ["C", 0.3333, 0.0, 0.226], ["C", 0.1667, 0.1667, 0.226], ["C", 0.3333, 0.5, 0.226], ["C", 0.5, 0.8333, 0.226], ["C", 0.5, 0.3333, 0.226], ["C", 0.6667, 0.6667, 0.226], ["C", 0.8333, 0.0, 0.226], ["C", 0.6667, 0.1667, 0.226], ["C", 0.8333, 0.5, 0.226], ["C", 0.0, 0.8333, 0.226], ["C", 0.0, 0.3333, 0.226], ["H", 0.1667, 0.6667, 0.2486], ["H", 0.3333, 0.0, 0.2486], ["H", 0.1667, 0.1667, 0.2486], ["H", 0.3333, 0.5, 0.2486], ["H", 0.5, 0.8333, 0.2486], ["H", 0.5, 0.3333, 0.2486], ["H", 0.6667, 0.6667, 0.2486], ["H", 0.8333, 0.0, 0.2486], ["H", 0.6667, 0.1667, 0.2486], ["H", 0.8333, 0.5, 0.2486], ["H", 0.0, 0.8333, 0.2486], ["H", 0.0, 0.3333, 0.2486], ["O", 0.7383, 0.5702, 0.9062], ["Zr", 0.5147, 0.3462, 0.6403], ["O", 0.4887, 0.4914, 0.9651], ["O", 0.6002, 0.6143, 0.8561], ["O", 0.0781, 0.9847, 0.8643], ["O", 0.1089, 0.151, 0.7855], ["O", 0.3374, 0.6491, 0.9655], ["Y", 0.0635, 0.1764, 0.875], ["Y", 0.6087, 0.1931, 0.813], ["O", 0.6683, 0.336, 0.6124], ["Y", 0.9414, 0.4795, 0.7651], ["Zr", 0.3071, 0.0402, 0.7557], ["Y", 0.5476, 0.4077, 0.8812], ["O", 0.8467, 0.8622, 0.917], ["O", 0.7229, 0.3428, 0.7271], ["N", 0.3633, 0.9291, 0.7298], ["O", 0.8303, 0.0845, 0.8925], ["O", 0.4885, 0.4824, 0.666], ["O", 0.6535, 0.5668, 0.7222], ["O", 0.8088, 0.6435, 0.6126], ["O", 0.4271, 0.9659, 0.9075], ["Y", 0.1164, 0.8155, 0.707], ["O", 0.8783, 0.9758, 0.6652], ["Y", 0.7429, 0.1305, 0.7388], ["O", 0.3365, 0.1865, 0.9655], ["O", 0.4233, 0.7116, 0.8156], ["N", 0.679, 0.3618, 0.6682], ["Zr", 0.0048, 0.8382, 0.9445], ["Y", 0.3312, 0.0004, 0.6359], ["O", 0.2097, 0.711, 0.857], ["Y", 0.6847, 0.9977, 0.6468], ["N", 0.7277, 0.4098, 0.7865], ["Zr", 0.8364, 0.3557, 0.6405], ["O", 0.832, 0.1669, 0.9644], ["N", 0.2225, 0.3702, 0.8482], ["O", 0.9163, 0.2643, 0.6708], ["N", 0.0069, 0.0149, 0.9633], ["Y", 0.3851, 0.5954, 0.8586], ["Zr", 0.4278, 0.8188, 0.7009], ["Y", 0.9931, 0.5079, 0.8398], ["Y", 0.6577, 0.1182, 0.8781], ["N", 0.1354, 0.8177, 0.6177], ["N", 0.5141, 0.994, 0.6186], ["O", 0.0768, 0.7907, 0.9065], ["O", 0.1914, 0.3248, 0.7057], ["O", 0.0813, 0.2255, 0.9197], ["O", 0.4645, 0.0084, 0.848], ["Zr", 0.5913, 0.4142, 0.7549], ["Y", 0.5187, 0.1812, 0.7], ["O", 0.2792, 0.8446, 0.6736], ["O", 0.7352, 0.7715, 0.7957], ["Y", 0.8841, 0.7623, 0.8784], ["O", 0.6566, 0.3236, 0.9655], ["O", 0.1133, 0.9676, 0.7367], ["O", 0.6088, 0.0308, 0.6954], ["Y", 0.7777, 0.8405, 0.7029], ["Zr", 0.8836, 0.0601, 0.9359], ["Y", 0.4123, 0.4996, 0.7058], ["Y", 0.3029, 0.3373, 0.9352], ["O", 0.4608, 0.6998, 0.7317], ["O", 0.6682, 0.8235, 0.6152], ["O", 0.9741, 0.5304, 0.669], ["O", 0.6639, 0.2822, 0.9061], ["Y", 0.3022, 0.8149, 0.8164], ["N", 0.8473, 0.9982, 0.7408], ["O", 0.1785, 0.3455, 0.6139], ["Y", 0.2632, 0.9417, 0.8769], ["O", 0.5034, 0.4913, 0.6112], ["N", 0.1738, 0.8406, 0.9644], ["O", 0.4819, 0.9836, 0.9651], ["N", 0.413, 0.2388, 0.738], ["O", 0.3538, 0.1896, 0.6125], ["Y", 0.0344, 0.1862, 0.6427], ["O", 0.9918, 0.495, 0.6127], ["O", 0.0005, 0.498, 0.9637], ["N", 0.8283, 0.6586, 0.9619], ["Y", 0.4829, 0.6419, 0.6387], ["N", 0.8444, 0.1815, 0.6179], ["Y", 0.3085, 0.2945, 0.812], ["O", 0.5134, 0.3253, 0.8358], ["Y", 0.5223, 0.6945, 0.7771], ["O", 0.9737, 0.3144, 0.7431], ["O", 0.0127, 0.0154, 0.6131], ["O", 0.7084, 0.0833, 0.7844], ["Y", 0.0604, 0.4289, 0.7004], ["O", 0.5795, 0.7858, 0.6762], ["Y", 0.0893, 0.1665, 0.7391], ["Y", 0.6386, 0.6662, 0.936], ["O", 0.4364, 0.525, 0.9062], ["O", 0.2866, 0.5999, 0.6817], ["Y", 0.1641, 0.6533, 0.6413], ["O", 0.6781, 0.8509, 0.9635], ["N", 0.9043, 0.7424, 0.6858], ["O", 0.3662, 0.0358, 0.7961], ["O", 0.0888, 0.606, 0.7999], ["Y", 0.9271, 0.8185, 0.6387], ["Y", 0.4853, 0.1529, 0.9372], ["Y", 0.6832, 0.56, 0.8175], ["O", 0.792, 0.2738, 0.8446], ["Y", 0.8616, 0.9994, 0.7877], ["O", 0.8727, 0.612, 0.8459], ["Y", 0.822, 0.4646, 0.9366], ["Y", 0.3063, 0.791, 0.9395], ["N", 0.4801, 0.4747, 0.7837], ["Zr", 0.8048, 0.5257, 0.6966], ["O", 0.3668, 0.2216, 0.9056], ["O", 0.3261, 0.6581, 0.6128], ["O", 0.381, 0.1749, 0.6669], ["O", 0.0016, 0.5934, 0.7246]]}, "definitions": "The barrier for holes is the channel's valence edge less the insulator's, and that for electrons is the insulator's conduction edge less the channel's. By our own rule, the glass's valence edge passes over one filled level for every 20 anions, which in oxides usually puts it 0.2 to 0.7 eV under the highest, and with nitrogen can put it further. Its conduction edge passes over up to as many empty levels that are spread over fewer than ten atoms.", "run_times": ["r²SCAN and HSE06 on the channel's crystal (8 atoms): 8 s on 16 vCPUs (Intel Xeon).", "melt, quench and vibrations of the glass with PET-MAD, 6 runs (98 atoms): 1,208 to 3,097 s each on 4 vCPUs (AMD EPYC).", "r²SCAN relaxation of the glass in the DFT code, 6 runs (98 atoms): 235 to 694 s each on 16 vCPUs (Intel Xeon).", "levels of the glass in the DFT code, once with HSE06 and twice with dielectric-dependent PBE0, 6 runs (98 atoms): 285 to 454 s each on 16 vCPUs (AMD EPYC, Intel Xeon).", "melt and quench of the insulator on the channel with PET-MAD, 10 runs (277 atoms): 900 to 1,096 s each on 16 vCPUs (AMD EPYC, Intel Xeon).", "r²SCAN relaxation of the stack in the DFT code, 10 runs (373 atoms): 287 to 965 s each on 16 vCPUs (Intel Xeon)."]}